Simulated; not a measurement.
{"formula": "EuNi2Si2N", "space_group": "I4/mmm", "property": "optical response and colour of a metal", "method": {"name": "r²SCAN", "program": "dft", "known_error": "In our tests on 21 metals, its reflectance near 633 nm missed the measured one by 4 percentage points in the median, but by 19 to 28 in copper, TiN and AuAl₂, and in an earlier test by 38 in VN."}, "notes": ["The spectrum is that of independent particles, without local fields or spin–orbit coupling. The free electrons' damping isn't calculated, but taken as 0.1 eV. The transitions between bands are smeared by 0.1 eV, and their lifetimes, which would smooth peaks and dips, are left out.", "A reflectance is a flat surface's at normal incidence, and the colour is that of its mirror reflection in daylight. They and ε are means over polarisations. The film is free-standing and has that mean ε, and the sunlight is AM1.5G. The sphere is far smaller than the wavelength, and a value for a range is a mean over photon energy. The dip is the lowest clear local minimum from 390 to 750 nm, and its place is only rough.", "These are the figures of the magnetic order that is given, and can change much with that order. The plasma energy and colour can be far off if the moments are false. r²SCAN misplaces the f levels of Eu, so the transitions from or to them are unreliable.", "The lowest plasmon is taken as the first energy at which ε₁ rises through zero with an ε₂ under 2, or under 5 if that zero is sharp. The strongest peak of energy loss can lie far higher. Over 8 eV ε₁ often grazes zero, so the plasmon can be many eV wide, and another zero could have counted. Its energy hasn't been tested against measurement.", "The remaining notes are on the crystal's structure and ground state.", "r²SCAN puts Eu's filled 4f levels too high, which narrows the gap of a compound of divalent Eu or closes it, and its volume can be 5% too small. It also binds trivalent Eu too weakly, by about 0.6 eV for each Eu atom beyond its usual error, in our test against measurement.", "r²SCAN can choose the wrong magnetic order in a metal."], "caution": "The crystal's structure or ground state is in some doubt; see the notes after the results.", "values": {"unscreened_plasma_energy_of_free_electrons_eV": 3.43, "least_unscreened_plasma_energy_over_polarisations_eV": 2.4, "polarisation_of_plasmon_and_onset": "across c", "lowest_plasmon_eV": 16.73, "interband_onset_eV": null, "reflectance_percent": {"450 nm": 31, "550 nm": 34, "633 nm": 42, "650 nm": 45}, "permittivity_at_633_nm": {"ε1": -1.7, "ε2": 6.9}, "dip_in_reflectance": {"wavelength_nm": 410, "reflectance_percent": 28}, "interband_ε2": {"0.5 eV": 40, "0.75 eV": 31, "1 eV": 28, "1.25 eV": 23, "1.5 eV": 16, "2 eV": 6.7, "3 eV": 6.6, "5 eV": 6.7}, "plasmonic_quality_−ε1/ε2_at_633_nm": 0.24, "colour_CIELAB": {"L*": 66, "a*": 4, "b*": 6, "C*": 7}, "sunlight_absorbed_by_an_opaque_piece_percent": 48, "daylight_through_a_10_nm_film_percent": 51, "width_of_hyperbolic_range_eV": 0.0, "absorption_of_a_small_sphere_in_water_um2_per_um3": {"400 to 700 nm": 25, "700 to 1350 nm": 8.4}, "mean_interband_ε2_from_800_to_2500_nm": 27}, "structure": {"cell": {"a": 3.765, "c": 11.88}, "sites": [["Eu", "2a", 0, 0, 0], ["Ni", "4d", 0, 0.5, 0.25], ["Si", "4e", 0, 0, 0.3546], ["N", "2b", 0, 0, 0.5]], "relaxed_in": "r²SCAN", "starting_structure": "a calculated one, made by putting other elements into a structure from the Materials Project or the Crystallography Open Database and relaxing it with the learned potential PET-OMat"}, "ground_state": {"method": "r²SCAN", "program": "dft", "energy_above_hull_meV_per_atom": 6, "magnetic_order": "antiferromagnetic", "kind_of_order_is_decided_in_this_method": false}, "notes_on_the_results": {"notes": ["The free electrons' plasma energy is 3.43 eV (3.8 across c and 2.4 along c). The plasmon is given for light polarised across c, where the crystal conducts best. That polarisation's ε₁ first rises through zero at 1.99 eV, but with an ε₂ of 6.7 that is too damped to count as a plasmon. The lowest zero that is sharp, or has little loss, is the plasmon at 16.73 eV.", "Up to 8 eV, the mean ε₂ of the transitions between bands has a local peak of 8.3 at 3.4 eV. For light polarised across c, the ε₂ of the transitions between bands is already over 1 at 0.3 eV, the lowest energy that is looked at, so no onset is given. A clear window, in which it stays under 1 just above the plasmon, is looked for only where the plasmon lies under 5 eV.", "At 633 nm, by axis, ε is −0.40 + 6.5i across c and −4.2 + 7.8i along c. Depending on the polarisation, it reflects 36% across c and 53% along c, a contrast of 16 points by the unrounded values.", "Between 0.5 and 5 eV, a small sphere of it in water absorbs with its most prominent peak at 1.92 eV, where its cross-section for each volume is 27 μm² per μm³ and ε is −1.1 + 6.3i for the polarisation that absorbs most. By 5 eV that cross-section has risen further, to 49. The sphere's plasmon needs ε₁ near −3.5 and a small ε₂.", "From 0.36 eV to 1.36 eV, ε₁ is negative for one polarisation and positive for another, and that is the widest of several such stretches. But to count as hyperbolic it has to be larger in size than ε₂ in both, and no such range is 0.05 eV wide. Within that stretch it comes nearest at 0.87 eV, where ε is −15 + 33i across c and 12 + 30i along c.", "The remaining notes are on the crystal's structure and ground state.", "The magnetic order is undecided, since the lowest states are too close to rank with confidence."]}, "run_times": {"this_property": ["r²SCAN single point with independent-particle optics (12 atoms, 588 k-points, 164 bands, k·p interpolation between the k-points, spin-polarised): 3.3 min on 16 vCPUs (Intel Xeon)."]}}